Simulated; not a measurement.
{"formula": "Sc5Mg2Co2Pd", "space_group": "P4/mbm", "property": "altermagnetism and spin splitting", "method": {"name": "r²SCAN", "program": "The DFT code and BoltzTraP2 26.3.1", "known_error": "Its classing of a given order agreed with a second analysis for all 137 antiferromagnets in our tests, and r²SCAN overstated the largest splitting by 40% in the one metal that we set against photoemission (Yang et al., arXiv:2405.12575)."}, "notes": ["The remaining notes are on the crystal's structure and ground state.", "r²SCAN puts the magnetic metals Cr, Fe and Co too low in energy beside many of their compounds, so one that has been made can seem unstable, most of all where that element is among its competing phases.", "r²SCAN can give a metal moments that are too large, or that the real one lacks, and can choose the wrong order."], "caution": "Some of these results are doubtful; see the notes after them.", "values": {"is_altermagnet": true, "largest_spin_moment_within_a_sphere_μB": 0.78, "wave_type": "d", "mean_splitting_in_the_top_1_eV_of_filled_states_eV": 0.035, "mean_splitting_in_the_bottom_1_eV_of_empty_states_eV": 0.025, "largest_splitting_in_those_filled_states_eV": 0.307, "largest_spin_polarisation_of_a_current_percent": 5, "is_clearly_below_other_sorts_of_order": false, "best_other_order_less_best_altermagnet_meV_per_magnetic_atom": 2.4}, "structure": {"cell": {"a": 10.954, "c": 3.256}, "sites": [["Sc", "2c", 0, 0.5, 0.5], ["Sc", "8j", 0.0698, 0.2034, 0.5], ["Mg", "4g", 0.1761, 0.6761, 0], ["Co", "4g", 0.3682, 0.8682, 0], ["Pd", "2a", 0, 0, 0]], "relaxed_in": "r²SCAN", "starting_structure": "a calculated one from the Alexandria database"}, "ground_state": {"method": "r²SCAN", "program": "dft", "energy_above_hull_meV_per_atom": 92, "magnetic_order": "antiferromagnetic"}, "notes_on_the_results": {"notes": ["Those differ slightly, which adds to the error of any difference between the runs, and can by itself fail a check.", "In the calculated order, spins are parallel out to 5.22 Å, and opposed in all of the Co–Co pairs at 6.06 Å and in none at 6.51 Å. The real crystal's pattern can be another.", "It is an altermagnet, of d-wave type. No translation or inversion takes one spin's atoms to the other's, but a fourfold rotation does. So the two spins' bands are split, with a sign that changes across two surfaces through Γ. Of the orders that were searched, the best that isn't an altermagnet lies within 4 meV per Co of it, which is too close to rank. That compares the best order of each sort on the structure and k-points of the search's rougher runs, and so leaves out what each gains by relaxing. An order that alternates from cell to cell is no altermagnet. For each of the 5 distinct ways to double the cell, the one that is most like this order was also run, with no atom moved from this order's own relaxed structure. The lowest of those, which alternates across the (110) planes, lies within 4 meV per Co of it, which is too close to rank. The energy that is given for the best other order counts the lowest of the doubled cells too.", "The splittings leave out spin–orbit coupling, and are between each band and the same band of the other spin at its k-point. A mean splitting is over a mesh of 251 k-points that is skewed to keep off the planes where symmetry allows no splitting. The largest splitting found in the top 1 eV of the filled states is 0.31 eV, between −0.36 and −0.05 eV from the Fermi level, at a point near k = (0.35, 0.34, 0.14). Bands are paired in order of energy, which understates a splitting where they cross. By BoltzTraP2, at 300 K and with one relaxation time for both spins, a current is polarised by up to 5%, one way along [1 1 0] and the other way along [1 −1 0]. Here k is in the reciprocal axes of the conventional cell."]}, "run_times": {"this_property": ["r²SCAN single point with band energies (20 atoms, 256 k-points, bands at 125 k-points, spin-polarised): 2.8 min on 16 vCPUs (AMD EPYC).", "BoltzTraP2, band interpolation and Boltzmann transport for one spin (20 atoms, 14 bands, 108 irreducible k-points): 4 s on 16 vCPUs (AMD EPYC).", "r²SCAN single point, 3 runs (spin-polarised): from 60 s (20 atoms, 96 k-points) to 4.7 min (40 atoms, 48 k-points) on 16 vCPUs (Intel Xeon), summing to 7.5 min.", "r²SCAN single point, 6 runs (40 atoms, 48 k-points, spin-polarised): 97 s to 8.3 min each on 16 vCPUs, summing to 25 min.", "Together these used 9.5 vCPU-hours."]}}